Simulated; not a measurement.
{"formula": "Ca2GeSe4", "space_group": "Ama2", "property": "refractive index and optical absorption", "method": {"name": "r²SCAN+rVV10 by independent particles, moved to HSE06's gap, without excitons, local fields, phonons or spin–orbit coupling", "program": "dft", "known_error": "In our tests on 54 crystals with direct gaps over 1.2 eV, it missed the refractive index measured below the gap by 3% on average, while Abbe numbers were about a quarter too high, and absorption near the edge was often only half the measured."}, "notes": ["The onsets share the error of HSE06's gap. In our tests on 150 semiconductors to which it gave 1 to 4 eV, HSE06 missed the measured gap by 0.3 eV on average, and was up to about 1 eV too narrow in ionic ones.", "Coordinates of k are in the reciprocal axes of the conventional cell.", "The remaining notes are on the crystal's structure and ground state.", "The gap in r²SCAN+rVV10 is typically 20 to 30% too narrow, by our tests."], "caution": "The crystal's structure or ground state is in some doubt; see the notes after the results.", "structure": {"cell": {"a": 9.97, "b": 10.249, "c": 7.142}, "sites": [["Ca", "4a", 0, 0, 0], ["Ca", "4b", 0.25, 0.1949, 0.4477], ["Ge", "4b", 0.25, 0.2731, 0.9648], ["Se", "4b", 0.25, 0.0698, 0.8041], ["Se", "4b", 0.25, 0.4369, 0.7331], ["Se", "8c", 0.0573, 0.2752, 0.1547]], "relaxed_in": "r²SCAN+rVV10", "starting_structure": "a calculated one from the Alexandria database"}, "values": {"refractive_index_at_long_wavelengths": 2.47, "electronic_permittivity": 6.1, "refractive_index_at_589_nm": 2.64, "refractive_index_at_589_nm_by_polarisation": {"along a": 2.62, "along b": 2.6, "along c": 2.69}, "birefringence_at_long_wavelengths": 0.073, "birefringence_at_589_nm": 0.084, "abbe_number": null, "onset_of_direct_absorption_at_1_per_μm_eV": 3.26, "onset_above_band_gap_eV": 0.74, "onset_of_direct_absorption_at_10_per_μm_eV": 3.51, "direct_absorption_at_589_nm_per_μm": 0, "efficiency_of_an_ideal_solar_cell_0.5_μm_thick_by_direct_absorption_percent": 2.7}, "ground_state": {"method": "r²SCAN+rVV10", "program": "dft", "energy_above_hull_meV_per_atom": 36, "magnetic_order": "none"}, "notes_on_the_results": {"notes": ["Every transition is moved up by 0.57 eV, which makes the least direct gap 2.51 eV, as in HSE06. That is also its band gap.", "The transition across r²SCAN+rVV10's least direct gap, at the zone-boundary point k = (0, 1, 0), is forbidden or nearly so: its Kane energy 2|p|²/m is under 0.01 eV. The first transition at that point whose mean Kane energy is 1 eV or more lies 2.10 eV higher.", "Direct absorption that is under 1 per μm, but can still matter in a thick piece, begins at the least direct gap of 2.51 eV.", "The polarisations' onsets lie close together: their spread, from where one reaches 1 per μm to where all do, is 0.04 eV.", "Up to 10 eV, the mean ε₂, smoothed by 0.1 eV, has peaks of 7.7 at 3.9 eV and 11 at 6.1 eV.", "The mean index rises by 0.1500 from 656 to 486 nm, for an Abbe number of 10.9, which doesn't count, since the crystal absorbs at or near those wavelengths.", "Sunlight (AM1.5G) offers 6.0 mA/cm² above the band gap of 2.51 eV, of which a film 500 nm thick on a mirror, with no reflection at its front, absorbs 1.3. With only the radiative loss of a perfect absorber with that gap, a film's efficiency would be 2.7%.", "The remaining notes are on the crystal's structure and ground state.", "Another structure of this formula, one built by analogy with a form of Ca₂SiSe₄, in space group Pnma, lies 17 meV per atom below the crystal."]}, "run_times": {"this_property": ["HSE06 single point (14 atoms, 32 k-points): 44 s on 16 vCPUs (Intel Xeon).", "r²SCAN+rVV10 single point with independent-particle optics (14 atoms, 48 k-points, 24-point k-mesh for the optics, 184 bands, k·p interpolation between the k-points): 2.0 min on 4 vCPUs (Intel Xeon).", "r²SCAN+rVV10 single point with independent-particle optics (14 atoms, 48 k-points, 1 k-point for the optics, 46 empty bands): 95 s on 4 vCPUs (Intel Xeon).", "Together these used 26 vCPU-minutes."]}}